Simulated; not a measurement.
{"formula": "NpAl3", "space_group": "Pm-3m", "property": "electric field gradients and quadrupole couplings", "method": {"name": "r²SCAN", "program": "dft", "known_error": "In our tests on 74 crystals, none a known magnet or with a U, 83 quadrupole couplings lay typically 10% from the measured ones, but small ones can be far off, and in four salts with nearly degenerate d orbitals Fe's Mössbauer splittings were mostly 1.6 to 3 times too large."}, "notes": ["The gradients are for atoms at rest. Vzz is the tensor's principal value of largest size. A coupling is the size of eQVzz/h, for the isotope's tabulated quadrupole moment Q (Stone, IAEA, INDC(NDS)-0833, 2021).", "Spin–orbit coupling is left out, which can move the gradients at and beside Np. In our tests it moved some heavy elements' by next to nothing, and Bi's in Bi₂Se₃ by over half.", "The remaining notes are on the crystal's structure and ground state.", "A real form can lie above another if it is made at high pressure or temperature. DFT can also misrank two forms, as r²SCAN puts rutile above anatase, and hcp Co above bcc.", "A partly filled 5f shell has several states in r²SCAN, and a calculation can end in one that is up to 0.1 eV per atom above the lowest, with another gap and another ranking of the magnetic orders. In our tests, r²SCAN's volumes for metals with moments on uranium, plutonium or americium ran from 6% too small to 15% too large.", "The ground state's moments on neptunium are the spins alone, without the orbital moments that spin–orbit coupling brings. The real moments on neptunium, and their order, may be quite different, and in many such metals they vanish.", "DFT can miss strong correlation in the 5f bands of neptunium, so the real states at the Fermi level may be quite different.", "r²SCAN can give a metal moments that are too large, or that the real one lacks, and can choose the wrong order."], "caution": "The crystal's structure or ground state is in some doubt; see the notes after the results.", "values": {"sites": {"Np": {"Vzz_1e21_V_per_m2": null}, "Al": {"Vzz_1e21_V_per_m2": 2.56, "asymmetry": 0.0, "Vzz_axis": "along ⟨100⟩", "isotope": "27Al", "quadrupole_coupling_size_MHz": 9.07, "highest_NQR_line_MHz": 2.72}}}, "structure": {"cell": {"a": 4.267}, "sites": [["Np", "1a", 0, 0, 0], ["Al", "3c", 0, 0.5, 0.5]], "relaxed_in": "r²SCAN", "starting_structure": "a calculated one from the Materials Project"}, "ground_state": {"method": "r²SCAN", "program": "dft", "energy_above_hull_meV_per_atom": 30, "magnetic_order": "antiferromagnetic"}, "notes_on_the_results": {"notes": ["In 10²¹ V/m², Vzz comes out as −4.07 (asymmetry 0.00) at Np. That isn't given as a value, since the f shell may be partly filled, and this calculation can't be relied on for which of its orbitals are filled.", "Among the atoms of Al, Vzz lies along 3 different directions.", "By Löwdin's projections, Al's p orbital along the axis of Vzz holds 0.56 electrons, and the two across it 0.68 each on average. These counts move charge from anions to cations, so they compare only between sites with like neighbours, and to about 0.03 electron. In our tests an imbalance of under 0.2 electron followed the gradient poorly.", "The gradients are those of the magnetic state, whose order, uneven filling of the orbitals or slight distortion can give a site a gradient or an asymmetry that the structure's symmetry forbids. Where it makes a site's atoms differ, the largest is given. Vzz runs from +2.46 to +2.56 at Al. An NQR line leaves out the hyperfine field of that order, which would split it.", "The remaining notes are on the crystal's structure and ground state.", "The crystal lies 30 meV per atom above another structure of this formula, one from the Materials Project in space group P6_3/mmc.", "In its magnetic order, a distortion strains the crystal by up to 0.6%, which is averaged out in the structure that is given."]}, "run_times": {"this_property": ["r²SCAN single point with electric field gradients, 2 runs (8 atoms, spin-polarised): 33 s (1,296 k-points) and 58 s (2,560 k-points) on 16 vCPUs (AMD EPYC).", "r²SCAN single point (8 atoms, 512 k-points, spin-polarised): 48 s on 4 vCPUs (AMD EPYC).", "Together these used 27 vCPU-minutes."]}}